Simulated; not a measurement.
{"formula": "Cs3Dy3ZrS8", "space_group": "R-3m", "property": "relaxed structure and formation energy", "method": {"name": "r²SCAN+rVV10", "program": "our DFT code"}, "notes": ["A learned potential took the relaxation's first steps, and DFT finished it. No distortion of lower symmetry was looked for, except any that an order of spins or orbitals brings, so the crystal may be unstable against one.", "The hull is built from a list of measured and predicted phases of these elements, in the same method. Most of those were relaxed by a learned potential and then loosely by DFT, which in a few left the potential's cell as it was.", "A label such as S1 counts that element's sites, in the structure's order.", "Our list of phases has no other structure of this formula, so none was compared.", "Dy is calculated as trivalent, with its 4f electrons held in the core, so their moment and levels are left out. Its PAW file is pslibrary's, regenerated with an added f projector that was set by agreement with VASP.", "Holding 4f in the core leaves false steps in formation energy from one lanthanide to the next. The energy above the hull mostly cancels these steps. A frozen 4f shell overstates the lanthanides' contraction. In our r²SCAN tests against measured cells, insulators' volumes were typically 2% too large with Pr or Nd and 1 to 2% too small with Dy to Tm, against 0.5% too large with Y, La or Lu.", "The gap in r²SCAN+rVV10 is usually too narrow, but the 4f levels that are left out, above all Pr's and Tb's, can really lie inside a wide gap, and make the real one narrower still."], "values": {"formation_energy_eV_per_atom": -2.118, "energy_above_hull_meV_per_atom": 4, "band_gap_eV": 2.05, "gap_is_direct": true, "least_direct_gap_eV": 2.05, "density_g_per_cm3": 4.65, "volume_Å3_per_atom": 29.4, "magnetic_order_without_4f_moments": "none", "dimensions_of_bonding": 3, "is_polar": false, "nearest_neighbours_Å": {"Zr–S": 2.61, "Dy–S": 2.72, "Cs–S": 3.45}, "neighbours": {"Cs": "6 S at 3.45 Å", "Dy": "6 S (2 at 2.72 and 4 at 2.75 Å) [DyS₆ octahedron, angles 82 to 98°]", "Zr": "6 S at 2.61 Å [ZrS₆ octahedron]", "S1": "3 Dy at 2.72 Å and 3 Cs at 3.45 Å", "S2": "1 Zr at 2.61 Å, 2 Dy at 2.75 Å and 2 Cs at 3.45 Å"}, "shortest_distances_of_other_pairs_Å": {"Cs–Cs": 3.95, "Dy–Dy": 3.95, "Dy–Zr": 3.95}, "lowest_mixture_of_other_formulas": [{"formula": "Cs2Dy2ZrS6", "space_group": "C2/m", "share_of_atoms": 0.733, "formation_energy_eV_per_atom": -2.101, "structure_is_from": "Alexandria"}, {"formula": "CsDyS2", "space_group": "P6_3/mmc", "share_of_atoms": 0.267, "formation_energy_eV_per_atom": -2.181, "structure_is_from": "the Materials Project"}], "energy_above_that_mixture_meV_per_atom": 4}, "structure": {"cell": {"a": 7.906, "c": 24.442}, "sites": [["Cs", "9d", 0.5, 0, 0.5], ["Dy", "9e", 0.5, 0, 0], ["Zr", "3a", 0, 0, 0], ["S", "6c", 0, 0, 0.2727], ["S", "18h", 0.1587, 0.8413, 0.0589]], "relaxed_in": "r²SCAN+rVV10", "before_relaxation": {"source": "a calculated one from the Alexandria database", "space_group": "R-3m", "cell": {"a": 7.991, "c": 24.649}, "sites": [["Cs", "9d", 0.5, 0, 0.5], ["Dy", "9e", 0.5, 0, 0], ["Zr", "3a", 0, 0, 0], ["S", "6c", 0, 0, 0.2731], ["S", "18h", 0.1586, 0.8414, 0.0584]]}}, "notes_on_the_results": {"notes": ["Through its 6 S, Dy shares edges with 4 Dy and 2 Zr. Through its 6 S, Zr shares edges with 6 Dy. That count leaves out Cs.", "The formation energy is relative to bcc Cs, hcp Dy (taken without spin, though weak 5d moments would lower that metal by about 20 meV per atom in r²SCAN with 4f frozen), ω-Zr (lower in r²SCAN+rVV10 than its usual form) and orthorhombic S₈.", "The relaxed crystal is itself among the listed phases, one from Alexandria.", "No moments survive from a start with parallel spins.", "The band gap is direct, at Γ."], "on_the_method": {"known_error": "On compounds with a large volume per atom in our tests, it missed measured formation enthalpies by 0.06 eV per atom and volumes by 1.7% on average. Its competing phases and elements may have used any of our builds. Put on one zero, their energies agreed within 0.13 meV per atom in nine of ten, but about one magnetic run in fifty ended in another state."}}, "run_times": {"relaxation_and_ground_state": ["The learned potential PET-OMat, first guess at the structure, which DFT may not use (15 atoms): 11 s on 4 vCPUs (Intel Xeon).", "Our DFT code, r²SCAN+rVV10 single point, 2 runs (15 atoms): 24 s (108 k-points) and 27 s (25 k-points, spin-polarised) on 4 vCPUs (Intel Xeon).", "Our DFT code, r²SCAN+rVV10 relaxation (15 atoms, 25 k-points, 4 steps): 10 s on 16 vCPUs (Intel Xeon).", "Our DFT code, r²SCAN+rVV10 single point with band energies (15 atoms, 25 k-points, bands at 38 k-points): 5 s on 16 vCPUs (AMD EPYC).", "Our DFT code, r²SCAN+rVV10 single point with band energies (15 atoms, 25 k-points, bands at 3 k-points): 23 s on 4 vCPUs (Intel Xeon).", "Together these used 9.7 vCPU-minutes."]}}